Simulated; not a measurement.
{"series": "on hydroxylated monoclinic HfO₂(001), with 7.6 bridging OH per nm²: first ZrL₄ binds at O–H and loses L as HL; and in this step H₂O replaces the grafted group's L with OH, releasing HL", "what_changes": "the ligand L", "about": "These values are gathered from the members' own records, and the series may have further members that aren't given here. A pair of members is compared in the methods that have both. The methods disagree on it if two put it in opposite orders, each by more than any stated margin, and it's otherwise too close to tell if one is within that margin. Signs are counted likewise. A percentage is null where the mean size is within the margin. Agreement between methods doesn't show that they're right.", "quantities": [{"quantity": "the adsorption energy, in eV", "methods_and_checks": ["Plane-wave PAW DFT on slabs in VASP 6.6.1, with no zero-point terms. A learned potential proposed the structures, r²SCAN+rVV10 converged them, and any other method is a single point on those. This sort of step missed our check against measurements. Against 4 measured apparent activation energies, of silanes with silica's OH and of water with Al–CH₃, with zero-point terms added, r²SCAN+rVV10 was off by 0.27 eV on average (31% of their mean size), and too low in 2. On the same structures the error was 0.26 eV (30%) in HSE06-D3(BJ), 0.28 eV (33%) in rev-vdW-DF2, 0.48 eV (56%) in RPBE. Of 5 differences over 0.3 eV between those cases, r²SCAN+rVV10 had the right sign in 3, and was off by 0.45 eV (55%) on average. One reference was measured in supercritical CO₂, and one is our slope through two measured rates. No barrier of a metal precursor, or on a nitride, was checked. As a rough test of energies, one molecule's ligand exchanges in r²SCAN+rVV10 released this share of a whole cycle's measured heat, which includes the film's condensation: 72% for Al₂O₃. These checks, and any counts of repeated searches, are from calculations in our DFT code, another code. On our DFT code's structures for 81 cases, VASP's barriers and energies differed from that code's by a mean 0.016 eV in r²SCAN+rVV10 (1.4% of their mean size), by 0.009 eV or less in HSE06-D3(BJ) and RPBE (under 1%), and by 0.031 eV in rev-vdW-DF2 (3%). In the 38 quickest of 64 cases that were repeated whole, r²SCAN+rVV10's values differed by a median 0.013 eV (1%). But three of those searches ended with another path or site, and had values up to fourfold, or 1.5 eV, apart. RPBE has no dispersion term, so can put a state that dispersion binds, as it does a large adsorbed molecule, far too high. The methods' agreement is therefore also counted without it."], "members": [{"member": "Cl", "note": "Its own record lists a doubt.", "r²SCAN+rVV10": -1.34, "HSE06-D3(BJ)": -1.2, "rev-vdW-DF2": -1.16, "RPBE": -0.48}, {"member": "NMe₂", "note": "Its own record lists a doubt. Its largest rise ends at a product far above its lowest.", "r²SCAN+rVV10": -1.08, "HSE06-D3(BJ)": -0.92, "rev-vdW-DF2": -0.89, "RPBE": -0.1}], "agreement": {"margin": 0.03, "all methods but RPBE": {"on_each_member's_sign": {"agree": 2, "disagree": 0}, "on_each_pair's_order": {"agree": 1, "disagree": 0}}, "all methods": {"on_each_member's_sign": {"agree": 2, "disagree": 0}, "on_each_pair's_order": {"agree": 1, "disagree": 0}}, "HSE06-D3(BJ) against r²SCAN+rVV10": {"on_each_member's_sign": {"agree": 2, "disagree": 0}, "on_each_pair's_order": {"agree": 1, "disagree": 0}, "mean_difference": 0.15, "mean_absolute_difference_as_percent_of_the_mean_size": 12.4, "mean_absolute_difference_in_changes_between_members_as_percent_of_their_mean_size": 7.7}, "rev-vdW-DF2 against r²SCAN+rVV10": {"on_each_member's_sign": {"agree": 2, "disagree": 0}, "on_each_pair's_order": {"agree": 1, "disagree": 0}, "mean_difference": 0.185, "mean_absolute_difference_as_percent_of_the_mean_size": 15.3, "mean_absolute_difference_in_changes_between_members_as_percent_of_their_mean_size": 3.8}, "RPBE against r²SCAN+rVV10": {"on_each_member's_sign": {"agree": 2, "disagree": 0}, "on_each_pair's_order": {"agree": 1, "disagree": 0}, "mean_difference": 0.92, "mean_absolute_difference_as_percent_of_the_mean_size": 76.0, "mean_absolute_difference_in_changes_between_members_as_percent_of_their_mean_size": 46.2}}}, {"quantity": "the reaction energy, in eV", "methods_and_checks": ["Plane-wave PAW DFT on slabs in VASP 6.6.1, with no zero-point terms. A learned potential proposed the structures, r²SCAN+rVV10 converged them, and any other method is a single point on those. This sort of step missed our check against measurements. Against 4 measured apparent activation energies, of silanes with silica's OH and of water with Al–CH₃, with zero-point terms added, r²SCAN+rVV10 was off by 0.27 eV on average (31% of their mean size), and too low in 2. On the same structures the error was 0.26 eV (30%) in HSE06-D3(BJ), 0.28 eV (33%) in rev-vdW-DF2, 0.48 eV (56%) in RPBE. Of 5 differences over 0.3 eV between those cases, r²SCAN+rVV10 had the right sign in 3, and was off by 0.45 eV (55%) on average. One reference was measured in supercritical CO₂, and one is our slope through two measured rates. No barrier of a metal precursor, or on a nitride, was checked. As a rough test of energies, one molecule's ligand exchanges in r²SCAN+rVV10 released this share of a whole cycle's measured heat, which includes the film's condensation: 72% for Al₂O₃. These checks, and any counts of repeated searches, are from calculations in our DFT code, another code. On our DFT code's structures for 81 cases, VASP's barriers and energies differed from that code's by a mean 0.016 eV in r²SCAN+rVV10 (1.4% of their mean size), by 0.009 eV or less in HSE06-D3(BJ) and RPBE (under 1%), and by 0.031 eV in rev-vdW-DF2 (3%). In the 38 quickest of 64 cases that were repeated whole, r²SCAN+rVV10's values differed by a median 0.013 eV (1%). But three of those searches ended with another path or site, and had values up to fourfold, or 1.5 eV, apart. RPBE has no dispersion term, so can put a state that dispersion binds, as it does a large adsorbed molecule, far too high. The methods' agreement is therefore also counted without it."], "members": [{"member": "Cl", "note": "Its own record lists a doubt.", "r²SCAN+rVV10": -0.05, "HSE06-D3(BJ)": 0.04, "rev-vdW-DF2": -0.02, "RPBE": -0.05}, {"member": "NMe₂", "note": "Its own record lists a doubt. Its largest rise ends at a product far above its lowest.", "r²SCAN+rVV10": -1.01, "HSE06-D3(BJ)": -0.92, "rev-vdW-DF2": -0.98, "RPBE": -1.74}], "agreement": {"margin": 0.03, "all methods but RPBE": {"on_each_member's_sign": {"agree": 1, "disagree": 1}, "on_each_pair's_order": {"agree": 1, "disagree": 0}}, "all methods": {"on_each_member's_sign": {"agree": 1, "disagree": 1}, "on_each_pair's_order": {"agree": 1, "disagree": 0}}, "HSE06-D3(BJ) against r²SCAN+rVV10": {"on_each_member's_sign": {"agree": 1, "disagree": 1}, "on_each_pair's_order": {"agree": 1, "disagree": 0}, "mean_difference": 0.09, "mean_absolute_difference_as_percent_of_the_mean_size": 17.0, "mean_absolute_difference_in_changes_between_members_as_percent_of_their_mean_size": 0.0}, "rev-vdW-DF2 against r²SCAN+rVV10": {"on_each_member's_sign": {"agree": 1, "disagree": 0, "too_close_to_tell": 1}, "on_each_pair's_order": {"agree": 1, "disagree": 0}, "mean_difference": 0.03, "mean_absolute_difference_as_percent_of_the_mean_size": 5.7, "mean_absolute_difference_in_changes_between_members_as_percent_of_their_mean_size": 0.0}, "RPBE against r²SCAN+rVV10": {"on_each_member's_sign": {"agree": 2, "disagree": 0}, "on_each_pair's_order": {"agree": 1, "disagree": 0}, "mean_difference": -0.365, "mean_absolute_difference_as_percent_of_the_mean_size": 68.9, "mean_absolute_difference_in_changes_between_members_as_percent_of_their_mean_size": 76.0}}}]}